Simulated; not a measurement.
{"material": "amorphous SiO₂/largely crystalline HfO₂ with an oxide layer of 75% C and 25% Ag", "family": "dipole layers between amorphous silica and largely crystalline hafnia", "design": {"dopant": "C", "codopant": "Ag", "share": 25}, "added_cations_1e14_per_cm2": {"Ag": 1.81, "C": 5.44}, "method": "Learned potentials made this structure. NEP89 quenched the two films, and PET-MAD relaxed them, and then, with every mass set to 25 u, melted the middle of the stack at 5000 K, held it at 3200 K for 4.5 ps, cooled it to 1400 K in 9 ps and then to 100 K, and relaxed it. r²SCAN at 500 eV (PAW, Γ point, dipole correction) then relaxed it for up to 12 steps, towards 0.12 eV/Å. Atoms tagged 0 stayed where the potentials put them, and those tagged 2 moved as one body. The undoped stacks' and crystalline oxides' values were calculated beforehand in the DFT code, with the same PAW files. A threshold shift is the vacuum step of a blank, which is the same stack with a layer of HfO₂, less this stack's. In trials with C alone, no chain of bonds joined the silica to the hafnia in 12 of 16 cells. The shift of such a cell is that of two separate faces with the oxide between them, and not of a bonded gate stack. About half of the carbon was free CO₂.", "check_against_measurements": "This method missed its check: for six elements, differences between mean shifts were 0.32 V off, where 0.25 was allowed and predicting no change gives 0.44. That supports a large change's direction, and not its size. The other quantities are unchecked. No measured shift was compared for Ag. No measured shift was compared for C.", "limits": "There is no silicon channel, gate metal or fixed charge, and the layer was put at the interface by hand. The potentials have no explicit long-range electrostatics. PET-MAD's energies favour large dipoles more than r²SCAN's do, so it probably exaggerates differences between layers. The slab's free faces can set its gap. The melt's height is fixed by an assumed volume for each oxide, which the added thickness mostly repeats.", "note": "This is one small glass. Its step scatters from glass to glass by 0.6 to 1.2 V, depending on the layer, so only the mean of many is a prediction. A state's shares are as the DFT code divides it among the atoms, and another division would give other shares.", "zero_of_the_shifts": "The blank only adds HfO₂ to HfO₂, which should shift nothing, yet its vacuum step lies 0.26 ± 0.05 V from that of the stack with no layer, for an unknown cause. So the zero of these shifts is unsure by about that much, and those from the blank were mostly more negative than the measured ones.", "threshold_shift_of_all_cells_V": {"mean": -0.97, "standard_error": 0.121, "cells": 117, "mean_from_the_stack_with_no_layer": -0.696}, "r2SCAN": {"vacuum_step_hafnia_less_silica_eV": -1.578, "slab_gap_eV": 3.57, "highest_filled_state_shares": {"Si": 0.03, "O": 0.7, "Hf": 0.0, "C": 0.0, "Ag": 0.27}, "lowest_empty_state_shares": {"Si": 0.0, "O": 0.39, "Hf": 0.61, "C": 0.0, "Ag": 0.0}, "threshold_shift_V": 0.182, "largest_force_left_eV_per_angstrom": 0.178, "dopants": {"Ag": {"effective_coordination_number": 2.39, "oxygen_bond_angstrom": 2.207, "share_of_its_oxygens_on_Si": 0.4, "share_of_its_oxygens_on_Hf": 0.2}, "C": {"effective_coordination_number": 2.13, "oxygen_bond_angstrom": 1.179, "share_of_its_oxygens_on_Si": 0.0, "share_of_its_oxygens_on_Hf": 0.23}}, "Si_O_Si_bridges": 47, "oxygens_on_one_Si": 2, "O_O_bonds": 0}, "structure_from_the_learned_potentials": {"cell_angstrom": [10.5, 10.5, 30.0], "elements": "Si O O Si O O O O O O O O O O Si O O O O Si O Si O Si O O O Si O O Si O Si Si O O O O O Si O O Si Si Si Si Si O O O O O O Si Si O O O Si Si Si Si O O O O O O Si Si O O O O Hf O O Hf Hf O O Hf O O O O O Hf Hf O O Hf Hf O O Hf O O O O O Hf O O O Hf Hf Hf O O Hf O O O Hf O O O O O O O O Hf O Hf Hf Hf Hf O O O O O O O O Hf Hf Hf Hf O O O O O O C O Ag O O O O Ag C O O O O C C C C O", "tags": "100111110011010010000000101011011001100100010100000110010011110011111001221221222221111112221121211121212221121212221122112211212111221212221111111111111111111111111", "positions_angstrom": [[5.927, 5.897, 9.864], [6.033, 1.217, 6.396], [3.886, 8.082, 8.712], [2.578, 4.339, 13.314], [1.262, 1.153, 12.015], [10.401, 6.682, 11.729], [10.246, 0.424, 9.898], [6.704, 4.591, 10.57], [4.447, 2.524, 8.122], [1.002, 2.716, 5.359], [3.135, 2.883, 12.742], [7.431, 2.134, 11.235], [8.086, 0.843, 8.082], [1.309, 7.847, 9.733], [3.244, 1.565, 8.652], [6.092, 9.52, 7.928], [1.228, 4.572, 12.379], [9.304, 9.105, 8.13], [6.905, 5.936, 6.124], [1.547, 9.244, 5.963], [5.449, 5.414, 8.375], [9.769, 4.477, 8.592], [0.288, 3.91, 7.491], [2.596, 6.413, 6.086], [6.451, 10.42, 12.477], [10.462, 9.365, 5.684], [7.887, 10.09, 10.321], [6.982, 0.121, 7.098], [2.285, 4.326, 14.907], [4.583, 6.172, 10.8], [2.14, 1.703, 5.974], [9.087, 4.257, 11.753], [3.943, 6.835, 12.117], [4.805, 9.402, 8.899], [7.857, 9.764, 6.03], [8.773, 3.393, 9.311], [2.447, 7.432, 11.964], [8.753, 5.523, 7.901], [1.642, 5.239, 5.488], [2.831, 1.567, 11.822], [5.622, 3.816, 6.223], [9.032, 7.354, 6.067], [8.516, 5.862, 6.337], [7.692, 0.569, 11.625], [4.952, 2.414, 6.572], [0.039, 0.23, 11.518], [9.152, 8.893, 6.495], [4.192, 6.049, 6.066], [2.104, 0.169, 5.422], [2.278, 7.878, 5.381], [9.487, 4.816, 5.476], [2.974, 1.882, 10.223], [0.427, 9.186, 11.815], [5.515, 5.344, 6.739], [2.284, 7.912, 8.463], [5.162, 9.592, 10.433], [2.138, 6.531, 7.641], [2.01, 1.713, 7.61], [8.93, 10.372, 9.087], [1.048, 7.798, 11.314], [10.493, 5.04, 11.45], [7.958, 3.589, 10.71], [3.814, 0.082, 8.49], [1.738, 9.137, 7.566], [0.212, 4.985, 9.837], [9.163, 0.537, 12.341], [6.776, 7.215, 9.791], [3.808, 0.32, 12.29], [5.017, 9.735, 12.01], [0.465, 4.179, 5.901], [3.65, 2.209, 5.624], [4.761, 8.215, 12.621], [7.299, 10.081, 24.575], [2.051, 3.07, 24.592], [10.388, 6.468, 19.022], [2.051, 10.074, 24.58], [4.494, 6.567, 24.641], [2.082, 8.46, 20.501], [5.923, 3.07, 23.101], [9.738, 3.074, 24.638], [7.298, 3.077, 24.568], [0.678, 10.075, 23.108], [9.74, 6.577, 24.632], [9.94, 2.58, 17.19], [10.134, 8.074, 15.24], [1.161, 1.253, 18.975], [3.331, 7.501, 19.434], [5.077, 3.287, 19.069], [7.508, 5.092, 20.414], [2.051, 6.577, 24.591], [4.494, 3.064, 24.636], [0.68, 3.076, 23.117], [2.4, 4.574, 20.57], [8.346, 9.856, 19.86], [10.064, 4.824, 22.823], [10.133, 10.337, 19.193], [2.087, 8.322, 22.628], [0.745, 10.166, 21.016], [1.594, 4.255, 18.765], [6.388, 4.908, 18.766], [7.335, 8.324, 22.623], [2.449, 4.928, 16.84], [10.062, 8.326, 22.817], [0.84, 6.092, 17.326], [2.09, 4.827, 22.635], [8.593, 8.325, 24.205], [3.343, 1.317, 24.214], [7.237, 1.188, 20.387], [1.097, 6.38, 20.753], [7.337, 4.832, 22.619], [2.364, 1.169, 20.584], [4.494, 10.067, 24.639], [0.521, 8.47, 19.086], [9.74, 10.075, 24.631], [8.59, 1.325, 24.202], [7.334, 1.325, 22.617], [6.148, 8.081, 18.7], [6.158, 6.553, 20.982], [10.062, 1.328, 22.818], [4.807, 1.318, 22.817], [3.306, 9.998, 20.579], [9.348, 4.644, 19.498], [4.812, 4.821, 22.826], [3.343, 8.317, 24.214], [6.484, 3.19, 20.902], [7.083, 8.365, 20.368], [8.59, 4.824, 24.206], [4.881, 6.587, 18.682], [5.924, 10.07, 23.106], [4.138, 5.069, 19.867], [6.129, 10.096, 21.036], [9.068, 7.565, 17.237], [2.087, 1.329, 22.629], [4.811, 8.318, 22.823], [2.389, 0.462, 16.201], [7.3, 6.576, 24.584], [3.868, 3.474, 17.461], [0.681, 6.575, 23.114], [5.929, 6.571, 23.111], [3.346, 4.818, 24.219], [10.458, 2.992, 19.082], [7.528, 9.439, 15.253], [2.656, 7.849, 15.009], [9.146, 1.71, 19.892], [6.052, 0.722, 15.313], [3.698, 5.544, 13.106], [3.748, 0.603, 18.072], [9.613, 7.816, 16.227], [3.928, 6.168, 16.999], [8.422, 7.443, 11.004], [6.536, 3.716, 14.133], [6.236, 1.696, 18.796], [8.579, 6.935, 20.028], [4.528, 8.814, 15.975], [5.18, 2.771, 15.906], [3.596, 8.313, 15.499], [9.615, 0.357, 17.304], [3.588, 2.736, 20.398], [8.691, 1.561, 15.655], [7.35, 5.857, 13.77], [3.063, 0.541, 17.137], [9.38, 1.496, 16.649], [6.944, 4.792, 13.954], [6.838, 10.36, 15.301], [0.986, 3.052, 21.006]]}, "structure_after_r2SCAN": {"cell_angstrom": [10.5, 10.5, 30.0], "elements": "Si O O Si O O O O O O O O O O Si O O O O Si O Si O Si O O O Si O O Si O Si Si O O O O O Si O O Si Si Si Si Si O O O O O O Si Si O O O Si Si Si Si O O O O O O Si Si O O O O Hf O O Hf Hf O O Hf O O O O O Hf Hf O O Hf Hf O O Hf O O O O O Hf O O O Hf Hf Hf O O Hf O O O Hf O O O O O O O O Hf O Hf Hf Hf Hf O O O O O O O O Hf Hf Hf Hf O O O O O O C O Ag O O O O Ag C O O O O C C C C O", "tags": "100111110011010010000000101011011001100100010100000110010011110011111001221221222221111112221121211121212221121212221122112211212111221212221111111111111111111111111", "positions_angstrom": [[5.975, 5.901, 9.838], [6.033, 1.217, 6.396], [3.886, 8.082, 8.712], [2.592, 4.327, 13.135], [1.279, 1.189, 12.015], [10.445, 6.711, 11.74], [10.261, 0.42, 9.898], [6.75, 4.604, 10.554], [4.447, 2.524, 8.122], [1.002, 2.716, 5.359], [3.239, 2.882, 12.662], [7.467, 2.152, 11.258], [8.086, 0.843, 8.082], [1.304, 7.865, 9.729], [3.244, 1.565, 8.652], [6.092, 9.52, 7.928], [1.322, 4.559, 12.139], [9.304, 9.105, 8.13], [6.905, 5.936, 6.124], [1.547, 9.244, 5.963], [5.449, 5.414, 8.375], [9.769, 4.477, 8.592], [0.288, 3.91, 7.491], [2.596, 6.413, 6.086], [6.464, 10.438, 12.474], [10.462, 9.365, 5.684], [7.902, 10.112, 10.329], [6.982, 0.121, 7.098], [2.098, 4.215, 14.652], [4.663, 6.195, 10.798], [2.14, 1.703, 5.974], [9.122, 4.297, 11.738], [3.996, 6.856, 12.094], [4.805, 9.402, 8.899], [7.857, 9.764, 6.03], [8.813, 3.374, 9.324], [2.508, 7.461, 11.915], [8.753, 5.523, 7.901], [1.642, 5.239, 5.488], [2.852, 1.549, 11.795], [5.622, 3.816, 6.223], [9.032, 7.354, 6.067], [8.516, 5.862, 6.337], [7.718, 0.581, 11.643], [4.952, 2.414, 6.572], [0.066, 0.248, 11.517], [9.152, 8.893, 6.495], [4.192, 6.049, 6.066], [2.104, 0.169, 5.422], [2.278, 7.878, 5.381], [9.487, 4.816, 5.476], [2.967, 1.878, 10.208], [0.503, 9.22, 11.83], [5.515, 5.344, 6.739], [2.284, 7.912, 8.463], [5.177, 9.576, 10.431], [2.138, 6.531, 7.641], [2.01, 1.713, 7.61], [8.935, 10.377, 9.089], [1.089, 7.828, 11.313], [10.509, 5.087, 11.388], [7.996, 3.595, 10.716], [3.814, 0.082, 8.49], [1.738, 9.137, 7.566], [0.195, 5.074, 9.783], [9.194, 0.539, 12.343], [6.828, 7.218, 9.727], [3.814, 0.306, 12.27], [5.044, 9.74, 12.006], [0.465, 4.179, 5.901], [3.65, 2.209, 5.624], [4.794, 8.226, 12.628], [7.031, 9.783, 24.146], [1.783, 2.772, 24.164], [10.107, 6.132, 18.646], [1.783, 9.776, 24.152], [4.226, 6.269, 24.213], [1.792, 8.177, 20.073], [5.655, 2.772, 22.672], [9.47, 2.776, 24.21], [7.03, 2.779, 24.14], [0.41, 9.777, 22.68], [9.472, 6.279, 24.204], [9.549, 2.277, 16.767], [9.279, 7.383, 14.736], [0.844, 0.976, 18.517], [3.072, 7.196, 19.088], [4.79, 2.994, 18.658], [7.22, 4.798, 19.998], [1.783, 6.279, 24.162], [4.226, 2.766, 24.208], [0.412, 2.778, 22.689], [2.108, 4.277, 20.161], [8.058, 9.57, 19.406], [9.796, 4.526, 22.394], [9.846, 10.021, 18.742], [1.819, 8.024, 22.2], [0.448, 9.893, 20.578], [1.204, 4.071, 18.382], [6.101, 4.617, 18.35], [7.067, 8.026, 22.195], [2.182, 4.776, 16.548], [9.794, 8.028, 22.388], [0.552, 5.924, 16.918], [1.822, 4.529, 22.207], [8.325, 8.027, 23.777], [3.075, 1.019, 23.785], [6.942, 0.886, 19.952], [0.812, 6.093, 20.371], [7.069, 4.534, 22.191], [2.041, 0.884, 20.143], [4.226, 9.769, 24.21], [0.209, 8.157, 18.68], [9.472, 9.777, 24.203], [8.322, 1.027, 23.774], [7.066, 1.027, 22.188], [5.902, 7.8, 18.288], [5.859, 6.263, 20.542], [9.794, 1.03, 22.39], [4.539, 1.02, 22.388], [2.997, 9.73, 20.085], [9.016, 4.335, 19.056], [4.544, 4.523, 22.397], [3.075, 8.019, 23.786], [6.183, 2.89, 20.477], [6.834, 8.074, 19.955], [8.322, 4.526, 23.777], [4.641, 6.313, 18.323], [5.656, 9.772, 22.678], [3.837, 4.77, 19.456], [5.856, 9.792, 20.614], [8.579, 6.985, 16.915], [1.819, 1.031, 22.2], [4.543, 8.02, 22.395], [2.115, 0.841, 15.576], [7.032, 6.278, 24.156], [3.562, 3.237, 17.08], [0.413, 6.277, 22.685], [5.661, 6.273, 22.682], [3.078, 4.52, 23.79], [10.133, 2.687, 18.641], [6.84, 9.122, 15.549], [1.82, 7.482, 14.737], [8.85, 1.413, 19.467], [5.432, 0.429, 15.199], [3.711, 5.545, 13.063], [3.332, 0.373, 17.494], [8.957, 7.185, 15.82], [3.676, 5.989, 16.63], [8.528, 7.377, 10.835], [6.292, 3.717, 13.797], [5.908, 1.376, 18.381], [8.318, 6.624, 19.694], [3.605, 8.711, 15.568], [4.705, 2.73, 15.29], [2.718, 8.084, 15.16], [9.31, 0.05, 16.866], [3.271, 2.445, 19.957], [8.202, 1.238, 15.321], [6.784, 5.971, 13.561], [2.718, 0.619, 16.54], [8.977, 1.186, 16.25], [6.53, 4.85, 13.676], [6.176, 10.05, 15.388], [0.685, 2.749, 20.569]]}, "run_times": ["melt and quench of 2 cells with the learned potential PET-MAD, 64 runs (165 atoms): 2,186 to 5,695 s each on 4 vCPUs (AMD EPYC, Intel Xeon).", "r²SCAN relaxation, 126 runs (165 atoms): 220 to 1,682 s each on 16 vCPUs (AMD EPYC, Intel Xeon).", "HSE06 single point, 4 runs (165 atoms): 579 to 944 s each on 16 vCPUs (AMD EPYC, Intel Xeon)."]}